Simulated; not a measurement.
{"formula": "La2TiO5", "space_group": "Pnma", "property": "point defect", "of": {"defect": "Mg on La's site", "site": ["La", "4c", 0.096, 0.25, 0.2157]}, "method": {"name": "HSE06 supercell at one k-point, with the atoms held where r²SCAN left them after a search in PBEsol, and corrected for its size", "program": "VASP 6.6.1, with our DFT code for the band gap and the permittivities, and pydefect 0.10.1 for the correction", "known_error": "Only two deep acceptors' levels were checked, which were 0.06 and 0.13 eV deeper than measured."}, "notes": ["This Mg has no valence electron left to give once the defect's charge is −1, so at +1 the further holes are on the host's atoms. Only the nearest neighbours are listed, so longer bonds may be left out.", "The remaining notes are on the crystal's structure and ground state.", "In a wide-gap oxide of Ti, V, Nb, Ta, Mo or W, the gap in r²SCAN is typically 0 to 15% below the measured edge of absorption, by our tests."], "caution": "Some of these results are doubtful; see the notes after them.", "values": {"host_band_gap_eV": 5.12, "stable_charges": [2, 1, -1], "further_charges_may_be_stable": true, "transition_levels": [{"charges": "+2/+1", "above_valence_band_eV": 0.79, "below_conduction_band_eV": 4.33}, {"charges": "+1/-1", "above_valence_band_eV": 1.06, "below_conduction_band_eV": 4.06}]}, "structure": {"cell": {"a": 11.038, "b": 3.929, "c": 11.431}, "sites": [["La", "4c", 0.096, 0.25, 0.2157], ["La", "4c", 0.1364, 0.25, 0.5608], ["Ti", "4c", 0.1935, 0.25, 0.8722], ["O", "4c", 0.0385, 0.25, 0.8299], ["O", "4c", 0.2264, 0.25, 0.0337], ["O", "4c", 0.2618, 0.25, 0.3758], ["O", "4c", 0.2811, 0.25, 0.7298], ["O", "4c", 0.4915, 0.25, 0.102]], "relaxed_in": "r²SCAN", "starting_structure": "a measured one from the Crystallography Open Database"}, "ground_state": {"method": "r²SCAN", "program": "our DFT code", "energy_above_hull_meV_per_atom": 0, "magnetic_order": "none"}, "notes_on_the_results": {"notes": ["Charges from +3 to −1 were calculated, in a supercell of 96 atoms whose images lie 11.0 Å apart. There, at one mean-value k-point, away from Γ, VASP relaxed 16 defect structures with PBEsol, and then, with r²SCAN, the best at each charge that the defect held. A relaxation stops, often at its first step in the second functional, once it is predicted to gain under 4 meV more in the first or 8 meV in the second, and that gain is counted. One that runs out of steps may have up to 50 meV left. The size correction (after Kumagai and Oba) uses a static permittivity of 15 to 72 by axis. Of two sites it is on the one that is lowest at a charge of −1, by 0.35 eV in PBEsol. Its other charges were started only there, and on another site its levels may differ.", "VASP then ran HSE06 on four of the defect's structures and on the perfect cell, with the atoms held. Those are the states that were stable in r²SCAN or might become so, and the hybrid hasn't tested any other charge. The valence-band top is the perfect cell's highest level, moved by r²SCAN's step from its k-point to the true top, and the gap of 5.1 eV is HSE06's by our DFT code.", "As the Fermi level rises through the gap, the defect's charge goes from +2 to +1, then −1. (+2/+1) lies 0.79 eV above the valence-band top and 4.33 eV below the conduction-band bottom. (+1/−1) lies 1.06 eV above the valence-band top and 4.06 eV below the conduction-band bottom. It takes more than one electron at once, but there the charge 0 lies 0.03 eV higher, so near that a negative U isn't shown.", "Counting from the valence-band top, the study from r²SCAN's energies, in the same gap, has (+2/0) at 0.78 eV; (0/−1) at 1.16 eV.", "At a charge of −1, it has 4 O at 2.02 to 2.21 Å, where La had 7 O at 2.38 to 2.59 Å (of which 3 O are now 2.84 to 2.91 Å away), and lies 0.6 Å off the site. At a charge of +1, it has 6 O at 2.02 to 2.70 Å, where La had 7 O at 2.38 to 2.59 Å (of which 1 O is now 3.12 Å away), and lies 0.6 Å off the site, and one O atom has moved 1.6 Å off its site, and two O have formed a bond of 1.49 Å. At a charge of +2, with one unpaired electron and 67% of the atoms' spin on one O, it has 5 O at 2.02 to 2.14 Å, where La had 7 O at 2.38 to 2.59 Å (of which 2 O are now 2.72 to 3.14 Å away), and lies 0.6 Å off the site, and one O atom has moved 1.6 Å off its site, and two O have formed a bond of 1.47 Å.", "At a charge of +1, HSE06 leaves a force of 0.8 eV/Å, net of any in the perfect cell, on an atom, so that state might gain up to some tenths of an eV by relaxing.", "In the study in r²SCAN, the last hole at a charge of +2 is bound hardly more deeply, if at all, than one that traps itself in the perfect crystal, which gains 0.90 eV with its self-interaction avoided. So it may belong or pass to the host, and that charge may not be stable. In such a compound of Ti, HSE06's gap may be too wide as well as too narrow, and the levels' depths err with it."]}, "run_times": {"this_property": ["Our DFT code, r²SCAN single point (32 atoms, 20 k-points): 21 s on 4 vCPUs (AMD EPYC).", "Our DFT code, HSE06 single point with band energies (32 atoms, 12 k-points, bands at 2 k-points): 4.9 min on 16 vCPUs (AMD EPYC).", "Our DFT code, r²SCAN single point with band energies (32 atoms, 48 k-points, bands at 4 k-points): 12 s on 16 vCPUs (AMD EPYC).", "Our DFT code, r²SCAN DFPT Γ-point phonons, permittivity and Born charges with their ground state (32 atoms, 20 k-points, further k-points of its own for the field's response): 1.9 min on 16 vCPUs (AMD EPYC).", "pydefect, finite-size charge corrections, 19 runs: 3 to 5 s each on 4 vCPUs (AMD EPYC), summing to 74 s.", "Its runs, timed or not, include those on the perfect crystal, and the semilocal search for the defect's structures."]}}